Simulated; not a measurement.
{"formula": "NaCuRe2O8", "space_group": "C2/m", "property": "band gap", "method": {"name": "HSE06, without phonons or spin–orbit coupling, but for the values that name the coupling", "program": "dft", "known_error": "In our tests on 25 oxides of early transition metals to which it gave 2 to 4 eV, HSE06 missed the measured gap, mostly an edge of absorption, by 0.4 eV on average, and was usually too wide."}, "notes": ["The change that spin–orbit coupling makes to the gap is from HSE06 made self-consistent with it.", "Coordinates of k are in the reciprocal axes of the conventional cell.", "The remaining notes are on the crystal's structure and ground state.", "r²SCAN binds monovalent Cu in oxides too weakly against divalent Cu and the metal, by about 0.1 eV for each Cu atom in our test against measurement. So it makes Cu₂O unstable against CuO and Cu, though the real one is stable."], "values": {"band_gap_eV": 2.15, "gap_type": "direct", "valence_top_at": "zone-boundary point k = (0.5, 0.5, −0.5)", "conduction_bottom_at": "zone-boundary point k = (0.5, 0.5, −0.5)", "least_direct_gap_eV": 2.15, "band_gap_with_spin_orbit_eV": 2.13, "least_direct_gap_with_spin_orbit_eV": 2.13}, "structure": {"cell": {"a": 11.425, "b": 5.566, "c": 6.482, "beta": 117.79}, "sites": [["Na", "2a", 0, 0, 0], ["Cu", "2d", 0, 0.5, 0.5], ["Re", "4i", 0.1967, 0, 0.6682], ["O", "4i", 0.1638, 0, 0.3778], ["O", "4i", 0.3647, 0, 0.8425], ["O", "8j", 0.1219, 0.251, 0.7194]], "relaxed_in": "r²SCAN", "starting_structure": "a calculated one from the Alexandria database"}, "ground_state": {"method": "r²SCAN", "program": "dft", "energy_above_hull_meV_per_atom": 78, "band_gap_eV": 1.18, "band_gap_with_spin_orbit_eV": 1.16, "magnetic_order": "none"}, "run_times": {"this_property": ["HSE06 single point with band energies, 2 runs (12 atoms): 12 s (3×3×3 k-mesh, bands at 1 k-point) and 17 s (100 k-points, bands at 4 k-points) on 16 vCPUs (Intel Xeon).", "HSE06+SOC single point with band energies (12 atoms, 3×3×3 k-mesh, bands at 1 k-point): 2.8 min on 16 vCPUs (Intel Xeon).", "Together these used 52 vCPU-minutes."]}}